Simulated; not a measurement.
{"formula": "Li3Sc3HfSe8", "space_group": "R-3m", "property": "relaxed structure and formation energy", "method": {"name": "r²SCAN", "program": "dft", "known_error": "On compounds other than oxides and halides in our tests, it missed measured formation enthalpies by 0.06 eV per atom and volumes by 1.6% on average. Its competing phases and elements may have used any of our builds. Put on one zero, their energies agreed within 0.13 meV per atom in nine of ten, but about one magnetic run in fifty ended in another state."}, "notes": ["A learned potential took the relaxation's first steps, and DFT finished it. No distortion of lower symmetry was looked for, except any that an order of spins or orbitals brings, so the crystal may be unstable against one.", "The values with spin–orbit coupling rest on a further run, with no atom moved. All the others leave it out.", "The hull is built from a list of measured and predicted phases of these elements, in the same method. Most of those were relaxed by a learned potential and then loosely by DFT, which in a few left the potential's cell as it was.", "In our tests the cohesive energies of 22 transition metals missed by 0.4 eV per atom on average, and a compound carries its elements' errors in proportion.", "A label such as Se1 counts that element's sites, in the structure's order.", "Our list of phases has no other structure of this formula, so none was compared.", "The gap in r²SCAN is typically 20 to 30% too narrow, by our tests.", "With spin–orbit coupling a gap in r²SCAN is usually too narrow, so it needn't be nearer the real one than the gap without."], "values": {"formation_energy_eV_per_atom": -1.774, "energy_above_hull_meV_per_atom": 1, "cohesive_energy_eV_per_atom": 4.67, "band_gap_eV": 1.29, "gap_is_direct": true, "least_direct_gap_eV": 1.29, "density_g_per_cm3": 4.86, "volume_Å3_per_atom": 21.98, "magnetic_order": "none", "formation_energy_with_spin_orbit_eV_per_atom": -1.773, "band_gap_with_spin_orbit_eV": 1.13, "least_direct_gap_with_spin_orbit_eV": 1.13, "dimensions_of_bonding": 3, "is_polar": false, "nearest_neighbours_Å": {"Hf–Se": 2.68, "Sc–Se": 2.71, "Li–Se": 2.78}, "neighbours": {"Li": "6 Se at 2.78 Å [LiSe₆ octahedron, angles 87 to 93°]", "Sc": "6 Se at 2.71 Å [ScSe₆ octahedron]", "Hf": "6 Se at 2.68 Å [HfSe₆ octahedron]", "Se1": "3 Sc at 2.71 Å and 3 Li at 2.78 Å", "Se2": "1 Hf at 2.68 Å, 2 Sc at 2.71 Å and 2 Li at 2.78 Å"}, "shortest_distances_of_other_pairs_Å": {"Li–Li": 3.85, "Sc–Sc": 3.85, "Sc–Hf": 3.85, "Li–Sc": 3.91, "Li–Hf": 3.91}, "lowest_mixture_of_other_formulas": [{"formula": "LiScSe2", "space_group": "R-3m", "share_of_atoms": 0.8, "formation_energy_eV_per_atom": -1.831, "structure_is_by_analogy": true}, {"formula": "HfSe2", "space_group": "P-3m1", "share_of_atoms": 0.2, "formation_energy_eV_per_atom": -1.554, "structure_is_from": "the Materials Project"}], "energy_above_that_mixture_meV_per_atom": 1}, "structure": {"cell": {"a": 7.69, "c": 19.313}, "sites": [["Li", "9d", 0.5, 0, 0.5], ["Sc", "9e", 0.5, 0, 0], ["Hf", "3a", 0, 0, 0], ["Se", "6c", 0, 0, 0.2531], ["Se", "18h", 0.165, 0.835, 0.0795]], "relaxed_in": "r²SCAN", "before_relaxation": {"source": "a calculated one from the Alexandria database", "space_group": "R-3m", "cell": {"a": 7.699, "c": 19.383}, "sites": [["Li", "9d", 0.5, 0, 0.5], ["Sc", "9e", 0.5, 0, 0], ["Hf", "3a", 0, 0, 0], ["Se", "6c", 0, 0, 0.2525], ["Se", "18h", 0.1651, 0.8349, 0.08]]}}, "notes_on_the_results": {"notes": ["Through its 6 Se, Li shares edges with 4 Li, 4 Sc and 2 Hf, and corners with 6 Sc. Through its 6 Se, Sc shares edges with 4 Li, 4 Sc and 2 Hf, and corners with 6 Li. Through its 6 Se, Hf shares edges with 6 Li and 6 Sc.", "The formation energy is relative to bcc Li, hcp Sc (ferromagnetic in r²SCAN, unlike the real metal; the moments lower that metal by about 40 meV per Sc atom), hcp Hf and trigonal Se.", "No moments survive from a start with parallel spins.", "The band gap is direct, at Γ."]}, "run_times": {"relaxation_and_ground_state": ["The learned potential PET-MAD, first guess at the structure, which DFT may not use (15 atoms): 12 s on 4 vCPUs (Intel Xeon).", "r²SCAN single point, 3 runs (15 atoms): from 12 s (25 k-points) to 29 s (5×5×5 k-mesh) on 4 vCPUs (Intel Xeon), summing to 65 s.", "r²SCAN relaxation (15 atoms, 3×3×3 k-mesh, 5 steps): 18 s on 4 vCPUs (Intel Xeon).", "r²SCAN single point with band energies, 2 runs (15 atoms, 3×3×3 k-mesh): 12 s (bands at 3 k-points) and 35 s (bands at 39 k-points) on 4 vCPUs (Intel Xeon).", "r²SCAN+SOC single point with band energies, 2 runs (15 atoms, 25 k-points): 9 s (with a search for the band edges over many further k-points) and 10 s (bands at 8 k-points) on 16 vCPUs.", "Together these used 15 vCPU-minutes."]}}